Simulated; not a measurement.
{"formula": "RbKBe2Cl6", "space_group": "C2/c", "property": "spin–orbit splittings at the band edges", "method": {"name": "r²SCAN with spin–orbit coupling", "program": "dft", "known_error": "In our tests on 11 semiconductors with no atom heavier than tellurium, r²SCAN's split-off energies were typically 5% under the measured ones (in Carrier and Wei, arXiv:cond-mat/0403409), while its gaps are usually too narrow, and its spin splittings have had only one test against measurement (Sakano et al., arXiv:1205.3005)."}, "notes": ["The bands, and so the gap, were made self-consistent with spin–orbit coupling, with no atom moved.", "The crystal has an inversion, which with time reversal keeps every level twofold, so no band's spins are split.", "Coordinates of k are in the reciprocal axes of the conventional cell.", "The remaining notes are on the crystal's structure and ground state.", "The gap of a halide in r²SCAN+rVV10 is typically 25 to 35% too narrow, by our tests."], "values": {"r²SCAN_gap_without_the_coupling_eV": 6.12, "r²SCAN_gap_with_the_coupling_eV": 6.12, "valence_top_at": "near k = (0.58, 0, −0.42)", "conduction_bottom_at": "Γ", "valence_spin_splitting_meV": 0, "valence_spin_splitting_coefficient_α_eV_Å": 0, "conduction_spin_splitting_meV": 0, "conduction_spin_splitting_coefficient_α_eV_Å": 0}, "structure": {"cell": {"a": 12.799, "b": 11.465, "c": 8.276, "beta": 110.77}, "sites": [["Rb", "4e", 0, 0.1404, 0.25], ["K", "4e", 0, 0.6052, 0.25], ["Be", "8f", 0.2379, 0.1088, 0.6769], ["Cl", "8f", 0.1121, 0.3888, 0.1554], ["Cl", "8f", 0.1555, 0.2526, 0.6218], ["Cl", "8f", 0.1741, 0.031, 0.0528]], "relaxed_in": "r²SCAN+rVV10", "starting_structure": "a calculated one from the Alexandria database"}, "ground_state": {"method": "r²SCAN+rVV10", "program": "dft", "energy_above_hull_meV_per_atom": 63, "magnetic_order": "none"}, "notes_on_the_results": {"notes": ["Without the coupling, neither edge is a threefold level that lies clear of the other bands, so no split-off energy is given."]}, "run_times": {"this_property": ["r²SCAN single point (20 atoms, 18 k-points): 16 s on 4 vCPUs (Intel Xeon).", "r²SCAN single point (20 atoms, 75 k-points): 6 s on 16 vCPUs (AMD EPYC).", "r²SCAN single point with band energies, 2 runs (20 atoms, 18 k-points): 4 s (bands at 16 k-points) and 16 s (bands at 48 k-points) on 16 vCPUs.", "r²SCAN+SOC single point with band energies (20 atoms, 18 k-points, with a search for the band edges over many further k-points): 12 s on 16 vCPUs (AMD EPYC).", "Together these used 11 vCPU-minutes."]}}